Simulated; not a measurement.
{"formula": "Zr2S", "space_group": "Pnma", "property": "band gap", "method": {"name": "HSE06, without phonons or spin–orbit coupling", "program": "dft", "known_error": "In our tests HSE06 closed several narrow gaps, of up to 0.3 eV, and an optical one of 0.75 eV. A zero can also be false where the real crystal has a lower symmetry."}, "notes": ["The calculation keeps the crystal's symmetry, so it could miss a gap that needs orbitals or charges to order, or atoms to pair."], "caution": "The crystal's structure or ground state is in some doubt; see the notes after the results.", "structure": {"cell": {"a": 18.805, "b": 3.575, "c": 9.962}, "sites": [["Zr", "4c", 0.0139, 0.25, 0.1203], ["Zr", "4c", 0.1117, 0.25, 0.8413], ["Zr", "4c", 0.1569, 0.25, 0.5361], ["Zr", "4c", 0.265, 0.25, 0.2606], ["Zr", "4c", 0.3469, 0.25, 0.5925], ["Zr", "4c", 0.4689, 0.25, 0.882], ["S", "4c", 0.1266, 0.25, 0.2833], ["S", "4c", 0.2406, 0.25, 0.9754], ["S", "4c", 0.4255, 0.25, 0.1576]], "relaxed_in": "r²SCAN", "starting_structure": "a guess, made by putting other elements into another crystal's structure, and relaxing or resizing it with learned potentials"}, "values": {"band_gap_eV": 0.0}, "ground_state": {"method": "r²SCAN", "program": "dft", "energy_above_hull_meV_per_atom": 34, "band_gap_eV": 0.0, "magnetic_order": "none"}, "notes_on_the_results": {"notes": ["The remaining notes are on the crystal's structure and ground state.", "The crystal lies 34 meV per atom above another structure of this formula, one from the Materials Project in space group Pnnm."]}, "run_times": {"this_property": ["HSE06 single point with band energies (36 atoms, 24 k-points, bands at 11 k-points): 3.5 min on 32 vCPUs (Intel Xeon)."]}}